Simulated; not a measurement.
{"formula": "Tl3Al13S21", "space_group": "Cm", "property": "Bader charges", "method": {"name": "r²SCAN, with Bader's analysis of the density", "program": "our DFT code", "known_error": "In our tests on over 100 crystals, our DFT code's and VASP's mean charges of an element differed by 0.01 e in the median, and by about 0.3 e at most, in perchlorates, where our DFT code's match a calculation with all the electrons."}, "notes": ["Sites are numbered by element in the order of the structure's list, and are given only where an element's atoms differ by 0.05 e or more.", "A Bader charge is not an oxidation state: in a salt it's usually smaller, and in an alloy it also counts how the atoms share the space.", "Our own script averages the atoms' charges, and gives any maximum of the density on a bond between two like atoms of a non-metal or metalloid to those atoms.", "The values leave out spin–orbit coupling.", "The remaining notes are on the crystal's structure and ground state.", "The gap in r²SCAN is typically 20 to 30% too narrow, by our tests.", "With spin–orbit coupling a gap in r²SCAN is usually too narrow, so it needn't be nearer the real one than the gap without."], "caution": "The crystal's structure or ground state is in some doubt; see the notes after the results.", "values": {"mean_charges_e": {"Tl": 0.72, "Al": 2.34, "S": -1.55}, "charges_of_unlike_sites_e": {"S1": -1.5, "S2": -1.49, "S3": -1.6, "S4": -1.6, "S5": -1.59, "S6": -1.6, "S7": -1.52, "S8": -1.59, "S9": -1.6, "S10": -1.6, "S11": -1.6, "S12": -1.52, "S13": -1.51, "S14": -1.51, "S15": -1.52, "S16": -1.53, "S17": -1.6, "S18": -1.6, "S19": -1.6, "S20": -1.51, "S21": -1.51, "S22": -1.6, "S23": -1.53, "S24": -1.5}, "mean_basin_volumes_Å3": {"Tl": 33.9, "Al": 5.2, "S": 33.0}}, "structure": {"cell": {"a": 25.377, "b": 15.017, "c": 9.315, "beta": 103.71}, "sites": [["Tl", "2a", 0, 0, 0], ["Tl", "2a", 0.0698, 0, 0.5511], ["Tl", "2a", 0.2912, 0, 0.6268], ["Tl", "2a", 0.3605, 0, 0.2058], ["Tl", "2a", 0.6331, 0, 0.3172], ["Tl", "2a", 0.7637, 0, 0.9847], ["Al", "2a", 0.5887, 0, 0.8818], ["Al", "2a", 0.8964, 0, 0.553], ["Al", "4b", 0.0203, 0.3715, 0.5419], ["Al", "4b", 0.0319, 0.2497, 0.2268], ["Al", "4b", 0.0936, 0.2665, 0.8953], ["Al", "4b", 0.1517, 0.2537, 0.5598], ["Al", "4b", 0.1634, 0.1211, 0.2255], ["Al", "4b", 0.2124, 0.1242, 0.8816], ["Al", "4b", 0.2674, 0.3757, 0.5326], ["Al", "4b", 0.2803, 0.2497, 0.225], ["Al", "4b", 0.3423, 0.2537, 0.8914], ["Al", "4b", 0.3975, 0.2663, 0.5574], ["Al", "4b", 0.4084, 0.3732, 0.2162], ["Al", "4b", 0.4609, 0.1269, 0.8806], ["S", "2a", 0.1215, 0, 0.2773], ["S", "2a", 0.2594, 0, 0.9499], ["S", "2a", 0.5085, 0, 0.9588], ["S", "2a", 0.5653, 0, 0.629], ["S", "2a", 0.8163, 0, 0.6292], ["S", "2a", 0.8742, 0, 0.299], ["S", "4b", 0.0056, 0.3786, 0.3011], ["S", "4b", 0.0138, 0.253, 0.9684], ["S", "4b", 0.0715, 0.2529, 0.6419], ["S", "4b", 0.1246, 0.2443, 0.3051], ["S", "4b", 0.1352, 0.1339, 0.9692], ["S", "4b", 0.139, 0.3862, 0.9788], ["S", "4b", 0.188, 0.1229, 0.6369], ["S", "4b", 0.1938, 0.3813, 0.6215], ["S", "4b", 0.2496, 0.3769, 0.2881], ["S", "4b", 0.2529, 0.1219, 0.3008], ["S", "4b", 0.2628, 0.2478, 0.9685], ["S", "4b", 0.319, 0.2539, 0.6348], ["S", "4b", 0.3743, 0.2485, 0.306], ["S", "4b", 0.3785, 0.3825, 0.9732], ["S", "4b", 0.3837, 0.1231, 0.9467], ["S", "4b", 0.4423, 0.133, 0.627], ["S", "4b", 0.4473, 0.3827, 0.6376], ["S", "4b", 0.4986, 0.3782, 0.2837]], "relaxed_in": "r²SCAN", "starting_structure": "a measured one from the Crystallography Open Database"}, "ground_state": {"method": "r²SCAN", "program": "our DFT code", "energy_above_hull_meV_per_atom": 0, "magnetic_order": "none"}, "notes_on_the_results": {"notes": ["The remaining notes are on the crystal's structure and ground state.", "The ground state's band edges weren't searched for again with spin–orbit coupling, so its gap with that may be too wide."]}, "run_times": {"this_property": ["Our DFT code, r²SCAN single point with Bader charges (74 atoms, 32 k-points): 1.8 min on 16 vCPUs (AMD EPYC)."]}}